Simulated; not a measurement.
{"material": "A free film of rutile (P4₂/mnm) TiO2 with (110) faces, 4 layers of cations thick, with its lattice free, bare", "series": ["A free film of rutile (P4₂/mnm) TiO2 with (110) faces, 4 layers of cations thick, bare. What changes is the strain.", "A free film of a compound in the phase rutile (P4₂/mnm) with (110) faces, 4 layers of cations thick, with its lattice free, bare. What changes is the compound."], "method": "Plane-wave PAW DFT in VASP 6.6.1, with static nuclei and a 600 eV cutoff, on a neutral periodic film of Ti8O16 with 14 Å of vacuum and a dipole correction. It was cut from the crystal's r²SCAN+rVV10 structure (indexed on a cell of 4.584, 4.584 and 2.951 Å at 90.0°, 90.0° and 90.0°), with a face of 2.951 × 6.483 Å at 90.0°. Energies are on a 4×1 k-mesh that is shifted off Γ. Levels are on a 4×2 one with Γ, which can miss a band's edge, and so are HSE06's energies, as differences from r²SCAN+rVV10's. One-shot HSE06 is HSE06's energy and levels on r²SCAN+rVV10's orbitals, without self-consistency. There is no vibrational energy, substrate or electrode. It began as the film that was found at that lattice with the help of the learned potential PET-MAD, whose search is in its own record, and r²SCAN+rVV10 then relaxed its atoms and its face's cell, with steps from PET-MAD. Areas are those before that, and its bonds are compared with the crystal's with that strain undone. Every atom was free, with no symmetry. The other functionals' values are single points on that structure and on its crystal's. By our own marks, a film keeps its phase if at most a twentieth of its middle layers' bonds break, as few are new, and as vectors they lie within 0.35 Å of the crystal's on average. A bond that moves by over 1.2 Å counts as broken.", "known_errors": ["r²SCAN+rVV10's bare surface energies, as means over Wulff shapes, against 17 measured on oxides, nearly all by calorimetry on powders: 28% off on average (our mark is 25%), and 7 are too large in size; the changes between them are 79% off (mark 50%), and 37 of 49 go the right way. This missed our marks. The measurements disagree too: monoclinic ZrO2 has 3.45 J/m² by its heat of solution (Radha et al., 2009), and 1.93 by that of adsorbing water (Drazin and Castro, 2015).", "r²SCAN+rVV10's shifts of the outer atoms, against 18 from diffraction on TiO2, Al2O3, MgO and ZnO: 64% off on average (our mark is 40%), and 12 are too large in size; 16 of 18 have the right sign. This missed our marks.", "The crystals' ionisation energies in HSE06, one-shot or self-consistent, against 9 from photoemission on oxides and GaN: 7% off on average (our mark is 10%), and 3 are too large in size; the changes between them are 71% off (mark 50%), and 24 of 27 go the right way. This missed our marks.", "A search with twice the effort, from another seed, found a lower form, by over 0.02 J/m², in 0 of 40 bare films that keep their phase. The largest gain was 0.00 J/m², or 0% of their mean surface energy.", "The records give the forms so found, but a film with no such start may have missed as much.", "In PBEsol, Quantum ESPRESSO's energies for each area differ from VASP's by 1.1% on average, in 82 of our bare films.", "On average over the 83 of our bare TiO2 films that had both, one-shot HSE06 differs from self-consistent HSE06 by 1.2% in the energy for each area, -0.04 eV (-0.4%) in the ionisation energy and +0.40 eV (+10.1%) in the gap.", "All these functionals put the anatase, brookite and α-PbO₂-type crystals under rutile, but calorimetry has the first two 27 and 7 meV per cation over it (Ranade et al., 2002), so comparisons of TiO2's phases are biased against rutile."], "thickness_at_the_crystal's_density_nm": 1.3, "r²SCAN+rVV10_phase": "Of the 30 bonds that its middle has as cut, it has broken 0, and it has made 0 new. As vectors they lie 0.20 Å from the crystal's. The coordination there is 5.5. So it keeps its phase.", "energies": {"about": "The film's energy over that of its crystal, for the area of its two faces, so it's their mean.", "surface_energy_J_per_m2": {"r²SCAN+rVV10": 0.821, "r²SCAN": 0.591, "PBEsol": 0.508, "LDA": 0.726, "one-shot HSE06": 0.443, "HSE06": 0.459, "spread_as_percent_of_the_main_value": 46}, "the_compound's_usual_phase": "rutile (P4₂/mnm)", "the_film's_energy_over_that_phase's_crystal_meV_per_cation": {"r²SCAN+rVV10": 245.1, "r²SCAN": 176.5, "PBEsol": 151.7, "LDA": 216.8, "one-shot HSE06": 132.2, "HSE06": 137.0}}, "r²SCAN+rVV10_stress": {"principal_strains_percent": [-0.33, -0.79], "energy_gained_by_freeing_the_lattice_meV_per_cation": 3.9}, "levels_eV": {"the_top's_vacuum_over_the_bottom's": {"r²SCAN+rVV10": 0.0, "r²SCAN": 0.0, "PBEsol": 0.0, "LDA": 0.0, "HSE06": 0.0}, "about_the_edges": "Against the vacuum beside each face. The film's own edges are its last filled and first empty levels, wherever in the film they lie. The crystal's edges are those of the bulk, placed by the mean potential at the middle layers' cations, so they leave out surface states and confinement.", "the_film's_own_edges": {"r²SCAN+rVV10": {"top": {"ionisation_energy": 7.75, "electron_affinity": 5.25}, "bottom": {"ionisation_energy": 7.75, "electron_affinity": 5.25}, "gap": 2.5}, "one-shot HSE06": {"top": {"ionisation_energy": 8.44, "electron_affinity": 4.34}, "bottom": {"ionisation_energy": 8.44, "electron_affinity": 4.34}, "gap": 4.11}, "HSE06": {"top": {"ionisation_energy": 8.51, "electron_affinity": 4.82}, "bottom": {"ionisation_energy": 8.51, "electron_affinity": 4.82}, "gap": 3.69}}, "the_crystal's_edges": {"r²SCAN+rVV10": {"top": {"ionisation_energy": 7.46, "electron_affinity": 5.27}, "bottom": {"ionisation_energy": 7.46, "electron_affinity": 5.27}, "gap": 2.2}, "one-shot HSE06": {"top": {"ionisation_energy": 8.15, "electron_affinity": 4.34}, "bottom": {"ionisation_energy": 8.15, "electron_affinity": 4.34}, "gap": 3.81}, "HSE06": {"top": {"ionisation_energy": 8.2, "electron_affinity": 4.82}, "bottom": {"ionisation_energy": 8.2, "electron_affinity": 4.82}, "gap": 3.38}}}, "r²SCAN+rVV10_structure": {"about": "Coordinations are Hoppe's effective ones, with their weighted bond lengths. An anion's charge is Bader's, with its hydrogens'. A face's anions are those down to 1.2 Å under its outer layer of cations.", "space_group_within_0.05_A": "Pmma", "its_cut_leaves_two_like_faces": true, "the_crystal": {"coordination": 6.0, "bond_A": 1.954, "bader_charge_e": 2.37, "anions": ["4 O on 3 cations at 1.95 Å, -1.18 e"]}, "layers_of_cations_from_the_top": {"coordination": [5.0, 5.5, 5.5, 5.0], "bond_A": [1.911, 1.932, 1.932, 1.911], "bader_charge_e": [2.31, 2.34, 2.34, 2.31]}, "spacings_between_them_A": [3.261, 3.375, 3.262], "their_changes_from_the_crystal's_percent": [0.6, 4.1, 0.6], "each_face's_anions_and_any_foreign_ones_inside": {"top": ["1 O on 2 cations at 1.81 Å, -1.03 e", "2 O on 3 cations at 1.96 Å, -1.20 e"], "bottom": ["1 O on 2 cations at 1.81 Å, -1.03 e", "2 O on 3 cations at 1.96 Å, -1.20 e"]}, "cell_A": [[2.941, 0.0, 0.0], [0.001, 6.431, 0.0], [0.0, 0.0, 26.5]], "fractional_positions": {"O": "0.0008 0.9988 0.7365; 0.5007 0.6879 0.6907; 0.5008 0.3096 0.6907; 0.0007 0.9989 0.6399; 0.0007 0.4991 0.6097; 0.5006 0.1965 0.5633; 0.5008 0.8020 0.5632; 0.0006 0.4992 0.5126; 0.0006 0.9991 0.4874; 0.5007 0.3019 0.4368; 0.5005 0.6964 0.4367; 0.0006 0.9991 0.3903; 0.0006 0.4986 0.3601; 0.5006 0.8094 0.3093; 0.5006 0.1876 0.3092; 0.0006 0.4986 0.2635", "Ti": "0.5009 0.9986 0.6965; 0.0008 0.4987 0.6770; 0.0007 0.9993 0.5719; 0.5006 0.4993 0.5555; 0.5006 0.9992 0.4445; 0.0006 0.4992 0.4281; 0.0006 0.9985 0.3230; 0.5006 0.4984 0.3035"}}, "run_times": ["a crystal's r²SCAN+rVV10 relaxation in VASP, with steps from PET-MAD, 2 runs (6 atoms): 218 to 370 s each on 8 vCPUs (AMD EPYC, Intel Xeon).", "a search of the faces with the learned potential PET-MAD, 2 runs (24 atoms): 127 to 359 s each on 16 vCPUs (AMD EPYC, Intel Xeon).", "a film's r²SCAN+rVV10 relaxation in VASP, with steps from PET-MAD, 2 runs (24 atoms): 396 to 586 s each on 8 vCPUs (Intel Xeon).", "a film's single points in VASP, in r²SCAN+rVV10, r²SCAN, PBEsol and the LDA, with Bader's charges by critic2 (24 atoms): 550 s on 8 vCPUs (AMD EPYC).", "a film's one-shot HSE06 single point in VASP, after one in r²SCAN+rVV10 (24 atoms): 250 s on 16 vCPUs (Intel Xeon).", "a film's HSE06 single point in VASP, after one in r²SCAN+rVV10 (24 atoms): 3,861 s on 16 vCPUs (AMD EPYC).", "a crystal's single points in VASP, in r²SCAN+rVV10, r²SCAN, PBEsol and the LDA, with Bader's charges by critic2, 2 runs (6 atoms): 115 to 170 s each on 8 vCPUs (AMD EPYC).", "a crystal's one-shot HSE06 single point in VASP, after one in r²SCAN+rVV10, 2 runs (6 atoms): 105 to 351 s each on 8 vCPUs (AMD EPYC).", "a crystal's HSE06 single point in VASP, after one in r²SCAN+rVV10 (6 atoms): 1,236 s on 16 vCPUs (AMD EPYC).", "a crystal's HSE06 single point in VASP, after one in r²SCAN+rVV10 (6 atoms): 2,179 s on 32 vCPUs (AMD EPYC).", "a crystal's r²SCAN+rVV10 relaxation in VASP, with steps from PET-MAD, 2 runs (12 to 24 atoms): 394 to 976 s each on 16 vCPUs (AMD EPYC, Intel Xeon)."]}